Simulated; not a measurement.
{"formula": "KIO3", "space_group": "R3m", "property": "the electronic and static permittivities, Born charges and optical vibrations at Γ", "method": {"name": "the dielectric response, starting from the crystal as relaxed in LDA", "program": "our DFT code", "run_in": "LDA", "as_run": ["Our DFT code calculated the response to a field and the vibrations at Γ by perturbation theory in LDA, for the relaxed crystal."], "by_quantity": ["birefringence: LDA, of the electrons alone, at long wavelengths; in size", "refractive index: LDA, of the electrons alone, at long wavelengths"], "in_general": "Perturbation theory gives the electronic permittivity and, except in most magnets, the Born charges. Where it can't take the ground state's functional, another stands in. Harmonic vibrations give the ions' part. Against measurements, r²SCAN's electronic permittivity was typically 5% off (HSE06's 2%), at worst 31% high or 66% low, and the top frequency 3%. Across 120 crystals, r²SCAN's static permittivity was typically 4% off below 20, and 21% above. Our DFT code gives the electrons' response and force constants. A repeat uses VASP. Our own scripts take slopes where runs give only forces or Berry phases, impose symmetry and sum rules, find the modes, and apply Gonze and Lee's formulas.", "caveats": ["At room temperature the crystal is triclinic, so a measurement may be of that form and not of this one."]}, "notes": ["Our DFT code calculated the response to a field and the vibrations at Γ by perturbation theory in LDA, for the relaxed crystal."], "values": {"electronic_permittivity": 4.72, "static_permittivity": 12.0, "refractive_index": 2.173, "birefringence": 0.195, "lowest_optical_vibration_at_Γ_in_cm⁻¹": 96, "highest_vibration_at_Γ_without_the_longitudinal_shift_in_cm⁻¹": 667, "highest_vibration_at_Γ_with_the_longitudinal_shift_in_cm⁻¹": 759}, "structure": {"cell": {"a": 6.045, "c": 7.531}, "sites": [["K", "3a", 0, 0, 0], ["I", "3a", 0, 0, 0.5], ["O", "9b", 0.1526, 0.8474, 0.38]], "relaxed_in": "LDA", "starting_structure": "a calculated one from the Materials Project"}, "notes_on_the_results": {"notes": ["Electronic permittivity ε∞, with the ions held: 5.00 in the plane of a and b and 4.17 along c, with a mean of 4.72. Well below the gap and above the vibrations, the mean gives a refractive index of 2.173, and the birefringence is 0.195, with the lower index for a field along c.", "Born charges in e, as means over directions: K +1.23, I +4.83 (principal values +4.08, +5.20 and +5.20), O −2.02 (principal values −4.00, −1.04 and −1.02). For a shift and a field along c they are +1.21, +4.08 and −1.76.", "Static permittivity, with the ions free and the cell held: 12.9 in the plane of a and b and 10.1 along c, with a mean of 12.0. Of the 7.24 that the ions add to the mean, 3.14 comes from the vibration at 96 cm⁻¹ (kinetic energy 79% K and 12% O), 1.54 from that at 624 cm⁻¹ (88% O and 12% I) and 1.17 from that at 99 cm⁻¹ (82% K and 12% I). The polar vibrations' mean frequency, weighted by what each adds and taken over inverse squares, is 123 cm⁻¹.", "Optical vibrations at Γ, without the longitudinal shift, in cm⁻¹: 96* (×2), 99*, 124, 176* (×2), 270* (×2), 312*, 624* (×2), 667*. Those marked * are infrared-active. The lowest one's kinetic energy is 79% K and 12% O, and the highest one's 92% O. With the field that a long polar wave brings, the highest frequency in any direction is 759 cm⁻¹, and that vibration's kinetic energy is 87% O and 13% I."]}, "run_times": {"this_calculation": ["Our DFT code, LDA DFPT Γ-point phonons, permittivity and Born charges with their ground state (5 atoms, 196 k-points, 784-point k-mesh for the field's response in a reduced basis): 57 s on 4 vCPUs (AMD EPYC)."]}}